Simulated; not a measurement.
{"formula": "Ti2RhAuAl2", "space_group": "P-6m2", "property": "orbital make-up of the electronic states", "method": {"name": "r²SCAN, with Löwdin's projections of the states", "program": "our DFT code", "known_error": "In our tests on 61 crystals, our DFT code and VASP agreed within 0.05 eV on a centre and 1 point on a share nine times in ten, but another choice of orbitals often changes a share by 10 to 60% of itself, and typically moves a centre by 0.1 eV, or by 0.3 for an early metal's d and 0.7 for a metal's p."}, "notes": ["Our DFT code projects the states on free atoms' orbitals, made orthogonal by Löwdin's method, and our own script averages over energy, so counts and shares are approximate.", "A shell's centre is the mean energy of the middle 80% of its filled states, over all its element's atoms, and its marks are the means around their 10% and 90% points. Its count includes its share of the bonds, so a formally empty shell has one too.", "Energies are from the Fermi level, and states are counted down to −12 eV, or −17 for Ti 3d and Al 3p. A shell may have gaps between its marks, so its centre is a mean and needn't be a level. Weight in a distant band can pull a mark far out, and the centre too.", "Densities of states are of both spins, and are converged to about 5%, except beside narrow peaks and in dips. Those at the Fermi level are averaged over about 0.1 eV, so beside a steep edge they take in its tail.", "The rest of the states lies in shells that aren't named, such as most elements' outer s, or in no orbital, as between the atoms. Most metals' empty p shells aren't projected on, so their neighbours' counts and shares take in part of that weight.", "These states are calculated without spin–orbit coupling, which would split Au 5d.", "The remaining notes are on the crystal's structure and ground state.", "r²SCAN can give a metal moments that are too large, or that the real one lacks, and can choose the wrong order."], "structure": {"cell": {"a": 4.413, "c": 5.537}, "sites": [["Ti", "2g", 0, 0, 0.2308], ["Rh", "1c", "1/3", "2/3", 0], ["Au", "1f", "2/3", "1/3", 0.5], ["Al", "1d", "1/3", "2/3", 0.5], ["Al", "1e", "2/3", "1/3", 0]], "relaxed_in": "r²SCAN", "starting_structure": "a calculated one from the Open Quantum Materials Database"}, "values": {"filled_shells": {"Ti 3d": {"electrons_per_atom": 2.9, "centre_eV": -1.83, "lower_mark_eV": -5.1, "upper_mark_eV": -0.3}, "Rh 4d": {"electrons_per_atom": 8.4, "centre_eV": -2.97, "lower_mark_eV": -4.4, "upper_mark_eV": -1.4}, "Au 5d": {"electrons_per_atom": 9.5, "centre_eV": -5.99, "lower_mark_eV": -6.8, "upper_mark_eV": -4.2}, "Al 3p": {"electrons_per_atom": 2.5, "centre_eV": -3.32, "lower_mark_eV": -6.9, "upper_mark_eV": -0.7}}, "states_at_the_fermi_level_per_eV_per_atom": 0.47, "mean_states_per_eV_per_atom_in_ranges_from_the_fermi_level": {"−1.5 to 0 eV": 0.66, "−0.3 to 0 eV": 0.58, "0 to 0.3 eV": 0.61, "0 to 1.5 eV": 0.89}, "shares_at_the_fermi_level_percent": {"Ti 3d": 60, "Al 3p": 17, "Rh 4d": 11, "Au 5d": 4, "the rest": 8}, "states_at_the_fermi_level_per_eV_per_atom_of_its_element": {"Ti 3d": 0.84, "Rh 4d": 0.32, "Au 5d": 0.1, "Al 3p": 0.25}}, "ground_state": {"method": "r²SCAN", "program": "our DFT code", "energy_above_hull_meV_per_atom": 57, "magnetic_order": "antiferromagnetic"}, "notes_on_the_results": {"notes": ["Within 1.5 eV of the Fermi level the density of states, per eV and atom and averaged over about 0.1 eV, is highest (1.28) at +1.35 eV. Within 1.5 eV of the Fermi level it is lowest (0.45) at −0.55 eV."]}, "run_times": {"this_property": ["Our DFT code, r²SCAN single point with density of states (12 atoms, 9×9×9 k-mesh, 17×17×17 k-mesh for the density of states, spin-polarised): 2.0 min on 16 vCPUs (AMD EPYC)."]}}